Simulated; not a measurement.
{"formula": "Nb2O5", "space_group": "P1", "property": "point defect", "of": {"defect": "C on O's site", "site": ["O", "1a", 0.4386, 0.3228, 0.5587]}, "method": {"name": "DD-RSH-CAM supercell at one k-point, with the atoms held where r²SCAN left them after a search in PBEsol, and corrected for its size", "program": "VASP 6.6.1, with our DFT code for the band gap and the permittivities, and pydefect 0.10.1 for the correction", "known_error": "Four deep acceptors' levels were 0.4 to 1.2 eV deeper than measured."}, "notes": ["Charges from +2 to −2 were calculated, in a supercell of 168 atoms whose images lie 11.4 Å apart. There, at one mean-value k-point, away from Γ, VASP relaxed 17 defect structures with PBEsol, and then, with r²SCAN, the best at each charge that the defect held. A relaxation stops, often at its first step in the second functional, once it is predicted to gain under 4 meV more in the first or 8 meV in the second, and that gain is counted. One that runs out of steps may have up to 50 meV left. The size correction (after Kumagai and Oba) uses a static permittivity of 25 to 42 by axis. Of three sites it is on the one that is lowest at a charge of −2, by 1.61 and 1.66 eV in PBEsol. Its other charges were started only there, and on another site its levels may differ. Of the 40 sites that O has, only three were calculated.", "VASP then ran DD-RSH-CAM on six of the defect's structures and on the perfect cell, with the atoms held. Those are the states that were stable in r²SCAN or might become so, and the hybrid hasn't tested any other charge. The valence-band top is the perfect cell's highest level, moved by r²SCAN's step from its k-point to the true top, and the gap of 4.0 eV is DD-RSH-CAM's by our DFT code. DD-RSH-CAM's share of exact exchange falls from 100% at short range to 21% at long range, which is the inverse of the crystal's electronic permittivity, and is half way between at 0.4 Å. Where a band edge is made of d levels whose shell isn't full, DD-RSH-CAM's gap can be far too wide: by 1 to 3 eV in the monoxides from MnO to NiO (Liu et al., 2020, J. Phys.: Condens. Matter 32, 015502). In our tests it is 0.7 eV too wide in TiO₂, whose shell is empty, and in LiCoO₂, whose cobalt has no moment, it is 6.5 eV where HSE06 gives 4.2.", "Only the nearest neighbours are listed, so longer bonds may be left out.", "The remaining notes are on the crystal's structure and ground state.", "The gap in r²SCAN is typically 20 to 30% too narrow, by our tests."], "caution": "Some of these results are doubtful; see the notes after them.", "structure": {"cell": {"a": 3.809, "b": 14.487, "c": 15.202, "alpha": 104.89, "beta": 97.24, "gamma": 97.51}, "sites": [["Nb", "1a", 0, 0, 0], ["Nb", "1a", 0.008, 0.8072, 0.262], ["Nb", "1a", 0.0754, 0.6235, 0.5349], ["Nb", "1a", 0.1689, 0.0757, 0.2613], ["Nb", "1a", 0.2097, 0.8895, 0.5351], ["Nb", "1a", 0.3432, 0.1587, 0.5313], ["Nb", "1a", 0.423, 0.1159, 0.7341], ["Nb", "1a", 0.5553, 0.3851, 0.7303], ["Nb", "1a", 0.6019, 0.1988, 0.0042], ["Nb", "1a", 0.688, 0.651, 0.7304], ["Nb", "1a", 0.7101, 0.4674, 0.0036], ["Nb", "1a", 0.768, 0.2745, 0.2655], ["Nb", "1a", 0.8255, 0.9214, 0.733], ["Nb", "1a", 0.8357, 0.7285, -0.0005], ["Nb", "1a", 0.928, 0.5461, 0.266], ["Nb", "1a", 0.9405, 0.3532, 0.5325], ["O", "1a", 0.0117, 0.481, 0.5476], ["O", "1a", 0.0267, 0.3696, 0.6881], ["O", "1a", 0.0755, 0.1592, 0.9925], ["O", "1a", 0.0913, 0.0523, 0.1314], ["O", "1a", 0.1092, 0.9524, 0.2643], ["O", "1a", 0.1387, 0.871, 0.4155], ["O", "1a", 0.1511, 0.7612, 0.5462], ["O", "1a", 0.1703, 0.6519, 0.6942], ["O", "1a", 0.2131, 0.4517, 0.9858], ["O", "1a", 0.2555, 0.2392, 0.2746], ["O", "1a", 0.2619, 0.1178, 0.4089], ["O", "1a", 0.3082, 0.0476, 0.5731], ["O", "1a", 0.3274, 0.9517, 0.7067], ["O", "1a", 0.3563, 0.7397, 0.9881], ["O", "1a", 0.4061, 0.5345, 0.2771], ["O", "1a", 0.4386, 0.3228, 0.5587], ["O", "1a", 0.4579, 0.227, 0.6925], ["O", "1a", 0.5049, 0.1567, 0.8565], ["O", "1a", 0.5127, 0.0353, 0.9908], ["O", "1a", 0.5456, 0.8228, 0.2799], ["O", "1a", 0.5936, 0.6226, 0.571], ["O", "1a", 0.614, 0.5133, 0.7192], ["O", "1a", 0.6228, 0.4037, 0.85], ["O", "1a", 0.6622, 0.3221, 1.0011], ["O", "1a", 0.677, 0.2222, 0.134], ["O", "1a", 0.6936, 0.1153, 0.273], ["O", "1a", 0.7388, 0.905, 0.5773], ["O", "1a", 0.7534, 0.7935, 0.7177], ["O", "1a", 0.7692, 0.695, 0.8523], ["O", "1a", 0.7851, 0.5934, 0.9846], ["O", "1a", 0.8139, 0.5069, 0.1333], ["O", "1a", 0.8325, 0.3995, 0.2702], ["O", "1a", 0.8555, 0.3051, 0.4093], ["O", "1a", 0.869, 0.1975, 0.5442], ["O", "1a", 0.8972, 0.0771, 0.7213], ["O", "1a", 0.9118, 0.9694, 0.8561], ["O", "1a", 0.9329, 0.8749, 0.9952], ["O", "1a", 0.9397, 0.7677, 0.1322], ["O", "1a", 0.9814, 0.6812, 0.2809], ["O", "1a", 0.9927, 0.5796, 0.4129]], "relaxed_in": "r²SCAN", "starting_structure": "a calculated one from the Materials Project"}, "values": {"host_band_gap_eV": 4.03, "stable_charges": null, "transition_levels": [{"charges": "+2/+1", "above_valence_band_eV": 1.87, "below_conduction_band_eV": 2.16}, {"charges": "+1/-1", "above_valence_band_eV": null, "below_conduction_band_eV": null}, {"charges": "-1/-2", "above_valence_band_eV": 2.4, "below_conduction_band_eV": 1.63}]}, "ground_state": {"method": "r²SCAN", "program": "our DFT code", "energy_above_hull_meV_per_atom": 0, "magnetic_order": "none"}, "notes_on_the_results": {"notes": ["The study in r²SCAN has these doubts. The closed shell at a charge of 0 came out unstable beside a stable open one, from whose structure it wasn't started. So a lower form or spin of it may have been missed, and its energy and levels aren't settled. That charge may be the lowest in mid-gap, so the energy there isn't settled. The hybrid ran only on its structures, so a level beside a charge of 0 isn't settled here either.", "As the Fermi level rises through the gap, the defect's charge seems to go from +2 to +1, then −1, then −2. (+2/+1) lies 1.87 eV above the valence-band top and 2.16 eV below the conduction-band bottom. (+1/−1) isn't settled, and came out 1.89 eV above the valence-band top and 2.13 eV below the conduction-band bottom. It takes more than one electron at once (negative U), and there the charge 0 lies 0.61 eV higher. (−1/−2) lies 2.40 eV above the valence-band top and 1.63 eV below the conduction-band bottom.", "Counting from the valence-band top, the study from r²SCAN's energies, in HSE06's gap of 3.0 eV, has (+2/+1) at 1.29 eV; (+1/−1) at 1.35 eV; (−1/−2) at 1.76 eV. That puts (+2/+1) 1.76 eV, (+1/−1) 1.69 eV and (−1/−2) 1.29 eV below HSE06's conduction-band bottom. Not all of that study's levels are settled.", "At a charge of −2, it has 4 Nb at 1.99 to 2.40 Å, where O had 4 Nb at 2.02 to 2.49 Å. At a charge of −1, with one unpaired electron and 44% of the atoms' spin on one C, it has 3 Nb at 2.04 to 2.21 Å, where O had 3 Nb at 2.02 to 2.28 Å. At a charge of +1, with one unpaired electron and 43% of the atoms' spin on one C, it has 1 O at 1.40 Å and 2 Nb at 2.10 to 2.26 Å, where O had 3 Nb at 2.02 to 2.28 Å (of which 1 Nb is now 2.26 Å away), and lies 0.6 Å off the site. At a charge of +2, it has 1 O at 1.31 Å and 2 Nb at 2.10 to 2.27 Å, where O had 3 Nb at 2.02 to 2.28 Å (of which 1 Nb is now 2.57 Å away), and lies 0.9 Å off the site.", "At a charge of +2, DD-RSH-CAM leaves a force of 1.4 eV/Å, net of any in the perfect cell, on an atom, so that state might gain up to some tenths of an eV by relaxing.", "Another form of this crystal is 4 meV per atom lower, so this one may be unstable to a distortion that this supercell can't hold."]}, "run_times": {"this_property": ["Our DFT code, r²SCAN DFPT permittivity and Born charges with their ground state (56 atoms, 24 k-points, further k-points of its own for the field's response): 3.9 min on 16 vCPUs (Intel Xeon).", "Our DFT code, RPA@r²SCAN dielectric matrix at one q-point with its ground state (56 atoms, 2 k-points, 3,306 empty bands, 100 eV screening cutoff): 7.2 min on 16 vCPUs (Intel Xeon).", "Our DFT code, DD-RSH-CAM single point (56 atoms, 10 k-points): 7.9 min on 32 vCPUs (Intel Xeon).", "Our DFT code, DD-RSH-CAM's screened stand-in single point with band energies (56 atoms, 10 k-points, bands at 3 k-points): 15 min on 32 vCPUs (Intel Xeon).", "Our DFT code, r²SCAN single point, 2 runs (56 atoms): 33 s (16 k-points) and 87 s (56 k-points) on 16 vCPUs (Intel Xeon).", "Our DFT code, HSE06 single point with band energies (56 atoms, 10 k-points, bands at 3 k-points): 11 min on 32 vCPUs (Intel Xeon).", "Our DFT code, r²SCAN single point with band energies (56 atoms, 24 k-points, bands at 4 k-points): 13 s on 16 vCPUs (AMD EPYC).", "Our DFT code, r²SCAN DFPT Γ-point phonons, permittivity and Born charges with their ground state (56 atoms, 24 k-points, further k-points of its own for the field's response): 20 min on 16 vCPUs (AMD EPYC).", "pydefect, finite-size charge corrections, 30 runs: 2 to 14 s each on 4 vCPUs, summing to 2.3 min.", "Its runs, timed or not, include those on the perfect crystal, and the semilocal search for the defect's structures."]}}